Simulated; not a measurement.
{"formula": "Na2CuP4O12", "space_group": "C2/c", "property": "electronic permittivity and Born charges", "method": {"name": "HSE06 perturbation theory, with the ions held, on the structure from r²SCAN, in its magnetic order", "program": "dft", "known_error": "In our tests of HSE06 on 15 magnetic insulators, beside four in which it gave no value or didn't finish, the electronic permittivity was typically 6% from the measured one, and no crystal's mean error was much over 10%, except in two compounds of Eu, whose values were 20 and 51% too high."}, "notes": ["The indices and the reflectance, at normal incidence, hold well below the gap and above the vibrations, and the polarisability is by Clausius and Mossotti's relation. A single permittivity is a mean over directions, and the single index and the reflectance follow from the mean electronic permittivity. The principal indices are listed lowest first, and the birefringence is their spread.", "Tensors have x along a and y in the plane of a and b, and a Born tensor is that of the atom at its site's listed position, with a row for each direction of the field. An element's sites are numbered in the structure's order.", "The structure's stability wasn't tested in HSE06.", "The remaining notes are on the crystal's structure and ground state.", "r²SCAN can choose the wrong magnetic order, or give one to a crystal that really has none."], "caution": "The crystal's structure or ground state is in some doubt; see the notes after the results.", "values": {"electronic_permittivity": 2.4, "refractive_index": 1.55, "principal_refractive_indices": [1.528, 1.552, 1.568], "birefringence": 0.04, "reflectance_below_the_gap": 0.046, "electronic_polarisability_Å3_per_formula_unit": 18.4, "electronic_permittivity_tensor": [[2.41, 0, -0.01], [0, 2.46, 0], [-0.01, 0, 2.34]], "born_charges_e": [{"site": "Na", "mean": 1.16, "tensor": [[1.19, -0.03, 0.03], [-0.09, 1.09, 0.02], [0, 0, 1.2]]}, {"site": "Cu", "mean": 2.12, "tensor": [[1.78, 0, -0.19], [0, 2.82, 0], [-0.01, 0, 1.76]]}, {"site": "P1", "mean": 3.55, "tensor": [[3.82, -0.49, -0.33], [-0.34, 3.5, 0.23], [0.16, -0.21, 3.32]]}, {"site": "P2", "mean": 3.51, "tensor": [[3.87, -0.22, 0.42], [-0.62, 3.35, -0.43], [-0.21, 0.15, 3.29]]}, {"site": "O1", "mean": -1.67, "tensor": [[-2.79, 0, 0.81], [0, -1.09, 0], [0.76, 0, -1.12]]}, {"site": "O2", "mean": -1.66, "tensor": [[-2.19, 0, 1.2], [0, -1.14, 0], [0.83, 0, -1.64]]}, {"site": "O3", "mean": -1.39, "tensor": [[-1.22, 0.02, -0.11], [0.01, -1.07, -0.17], [-0.22, -0.14, -1.89]]}, {"site": "O4", "mean": -1.5, "tensor": [[-1.19, -0.44, 0.01], [-0.4, -2.28, 0.05], [0.09, 0.11, -1.03]]}, {"site": "O5", "mean": -1.51, "tensor": [[-1.19, 0.29, 0.14], [0.16, -2.28, -0.5], [0.03, -0.27, -1.05]]}, {"site": "O6", "mean": -1.42, "tensor": [[-1.22, 0.19, 0], [0.22, -1.24, -0.22], [0.09, -0.42, -1.81]]}, {"site": "O7", "mean": -1.79, "tensor": [[-2.47, 0.92, -1.07], [0.96, -1.37, 0.49], [-0.72, 0.24, -1.54]]}]}, "structure": {"cell": {"a": 9.408, "b": 13.348, "c": 7.767, "beta": 95.4}, "sites": [["Na", "8f", 0.1743, 0.1426, 0.1955], ["Cu", "4e", 0, 0.6378, 0.25], ["P", "8f", 0.1041, 0.1555, 0.6232], ["P", "8f", 0.1385, 0.4264, 0.1765], ["O", "4e", 0, 0.379, 0.25], ["O", "4e", 0, 0.896, 0.25], ["O", "8f", 0.0496, 0.138, 0.4413], ["O", "8f", 0.1226, 0.462, 0.6597], ["O", "8f", 0.1351, 0.2611, 0.6843], ["O", "8f", 0.1737, 0.3674, 0.0253], ["O", "8f", 0.2444, 0.0897, 0.6616]], "relaxed_in": "r²SCAN", "starting_structure": "a measured one from the Crystallography Open Database"}, "ground_state": {"method": "r²SCAN", "program": "dft", "energy_above_hull_meV_per_atom": 0, "magnetic_order": "ferromagnetic", "kind_of_order_is_decided_in_this_method": false}, "notes_on_the_results": {"notes": ["The remaining notes are on the crystal's structure and ground state.", "The magnetic order is undecided, since the lowest states are too close to rank with confidence.", "Without a U, the gap in r²SCAN of a compound with moments on an open d shell can be several times too narrow."]}, "run_times": {"this_property": ["HSE06 single point (38 atoms, 12 k-points, spin-polarised): 1.7 min on 16 vCPUs (Intel Xeon).", "HSE06 DFPT permittivity and Born charges with their ground state (38 atoms, 12 k-points, further k-points of its own for the field's response, spin-polarised): 14 min on 32 vCPUs (Intel Xeon).", "Together these used 7.8 vCPU-hours."]}}